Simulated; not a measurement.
{"formula": "Ta2O3(TeO3)2", "space_group": "P2_1/c", "property": "point defect", "of": {"defect": "Tb on Te's site", "site": ["Te", "4e", 0.461, 0.064, 0.8338]}, "method": {"name": "r²SCAN supercell at one k-point, searched from several starting structures in PBEsol, relaxed in VASP, given its energies by single points in our DFT code, corrected for its size, and set against HSE06's band edges, with the 4f electrons of Tb held in the core, as many as Tb³⁺ has", "program": "VASP 6.6.1 for the supercells' structures, with our DFT code for their energies, our DFT code for the band edges and the permittivity, and pydefect 0.10.1 for the correction", "known_error": "This sort of defect wasn't checked systematically, but donors' levels deeper than 0.1 eV were 0.4 eV from measured ones on average, and anion vacancies' 0.6 eV; any level at which the 4f shell of Tb gains or loses an electron is missing, and so is any charge that needs one; formation energies were 0.5 eV off for Schottky and Frenkel pairs, nearly all in halides, and a like calculation of neutral oxygen vacancies was 0.8 eV off. All those tests but the oxygen vacancies' had VASP's energies for the supercells, and not our DFT code's. The cells weren't relaxed again in our DFT code, which would usually change the energies only slightly. A capture's relaxation and emission peak are more sensitive to that."}, "notes": ["The competing phases have Tb only as trivalent, so a real phase with another valence could raise the defect's least cost.", "The 4f electrons of Tb are held in the core, so any band edge, level or trapping that they would bring is left out.", "The remaining notes are on the crystal's structure and ground state.", "In a wide-gap oxide of Ti, V, Nb, Ta, Mo or W, the gap in r²SCAN is typically 0 to 15% below the measured edge of absorption, by our tests."], "caution": "Some of these results are doubtful; see the notes after them.", "values": {"host_band_gap_eV": 4.67, "stable_charges": null, "transition_levels": [{"charges": "+3/+2", "above_valence_band_eV": 0.86, "below_conduction_band_eV": 3.81}, {"charges": "+2/+1", "above_valence_band_eV": null, "below_conduction_band_eV": null}, {"charges": "+1/-1", "above_valence_band_eV": null, "below_conduction_band_eV": null}], "formation_energy_with_fermi_level_at_valence_band_top_eV": {"+3": null, "+2": -0.52, "+1": null, "0": 2.99, "-1": 4.28}, "formation_energy_with_fermi_level_in_mid_gap_eV": 1.94, "growth_for_these_energies": {"favours_the_defect": "most", "chemical_potentials_from_elements_at_0_K_eV": {"Tb": -8.91, "Te": -1.04}, "in_equilibrium_with": ["O₂ gas at 1000 K and 1 bar", "solid TbTaO₄ from the Materials Project"]}, "unpaired_electrons_outside_4f_shells": {"+3": null, "+2": 1, "+1": 0, "-1": 0}, "capture_of_a_carrier": {"charge_before": 0, "captures": "electron", "zero_phonon_line_eV": 3.38, "relaxation_energy_eV": 1.67, "mean_phonon_energy_meV": 58, "huang_rhys_factor": 28.6, "classical_barrier_to_nonradiative_capture_eV": 0.44, "emission_peak_if_radiative_eV": 1.71, "emission_width_at_300_K_eV": 0.82}}, "structure": {"cell": {"a": 7.155, "b": 7.557, "c": 14.731, "beta": 102.78}, "sites": [["Ta", "4e", 0.0538, 0.2011, 0.9329], ["Ta", "4e", 0.3671, 0.0042, 0.5986], ["Te", "4e", 0.1292, 0.6367, 0.8162], ["Te", "4e", 0.461, 0.064, 0.8338], ["O", "2a", 0, 0, 0], ["O", "2d", 0.5, 0, 0.5], ["O", "4e", 0.0946, 0.5923, 0.6886], ["O", "4e", 0.1142, 0.0977, 0.3531], ["O", "4e", 0.1751, 0.6705, 0.0526], ["O", "4e", 0.2076, 0.196, 0.5439], ["O", "4e", 0.2771, 0.0487, 0.7202], ["O", "4e", 0.2845, 0.065, 0.9104], ["O", "4e", 0.3986, 0.657, 0.8327], ["O", "4e", 0.4803, 0.1914, 0.3284]], "relaxed_in": "r²SCAN", "starting_structure": "a measured one from the Crystallography Open Database"}, "ground_state": {"method": "r²SCAN", "program": "our DFT code", "energy_above_hull_meV_per_atom": 0, "magnetic_order": "none"}, "notes_on_the_results": {"notes": ["Charges from +3 to −1 were calculated, in a supercell of 104 atoms whose images lie 10.4 Å apart. There, at one mean-value k-point, away from Γ, VASP relaxed 16 defect structures with PBEsol, and then, with r²SCAN, the best at each charge that the defect held. A relaxation stops, often at its first step in the second functional, once it is predicted to gain under 4 meV more in the first or 8 meV in the second, and that gain is counted. One that runs out of steps may have up to 50 meV left. The size correction (after Kumagai and Oba) uses a static permittivity of 20 to 27 by axis. Of two sites it is on the one that is lowest at a charge of −1, by 0.23 eV in PBEsol. Its other charges were started only there, and on another site its levels may differ.", "Aligned by the mean electrostatic potential, HSE06's valence-band top lies 0.61 eV below r²SCAN's, and its conduction-band bottom 0.32 eV above r²SCAN's, whose gap is 3.74 eV with the supercell's settings. These values leave out spin–orbit coupling, which narrows the ground state's gap by 0.10 eV. Unless it is said below, a deep level stays put while those edges move, so its depth changes by that edge's shift.", "The formation energies and levels are from single points in our DFT code with r²SCAN, at the same k-point, on the structures that VASP relaxed: the perfect cell's and the defect's at charges of +3, +2, +1, 0 and −1. The elements' energies are our DFT code's too, as the chemical potentials are. The structures, the spins, the orbitals that decide which states count and the relaxation that follows a capture are VASP's. So are r²SCAN's own gap and band edges above, and the energy by which the perfect crystal traps a carrier, which therefore compares only roughly with the energies here. Our DFT code holds the 4f electrons of Tb in the core too, with an f projector that was set by agreement with VASP.", "At a charge of −1, it has 5 O at 2.15 to 2.52 Å, where Te had 3 O at 1.86 to 1.89 Å, and lies 0.7 Å off the site. At a charge of +2, with one unpaired electron and 91% of the atoms' spin on two O, it has 7 O at 2.22 to 2.56 Å, where Te had 3 O at 1.86 to 1.89 Å, and lies 1.1 Å off the site, and one O atom has moved 0.9 Å off its site, and two O have formed a bond of 1.35 Å. At a charge of +3, it has 6 O at 2.23 to 2.58 Å, where Te had 3 O at 1.86 to 1.89 Å (of which 1 O is now 3.34 Å away), and lies 1.7 Å off the site, and one O atom has moved 1.6 Å towards the defect's site, and two O have formed a bond of 1.42 Å.", "At a charge of 0 the defect can capture an electron from the conduction-band bottom, which frees 3.38 eV. The atoms then move, by 5.2 amu^½ Å in mass-weighted distance, and give 1.67 eV to phonons, so the emission peaks at 1.71 eV. Of that relaxation, 0.29 eV is the correction for the cell's size, mostly for the ions' polarisation beyond it. The motion and its forces are only those within the cell. By the forces that set off that motion, the phonons' mean energy is 58 meV, and so the Huang–Rhys factor is 29. That makes the band 0.73 eV wide at half its height in the cold, and 0.82 eV at 300 K. The two states' parabolas cross 0.44 eV up, which is the classical barrier to capture without light. Any error in HSE06's gap passes into these energies. This capture is at the level (0/−1), 1.29 eV above the valence-band top and 3.38 eV below the conduction-band bottom. That isn't among the levels above, since the state at a charge of 0 misses being stable by 0.31 eV where it comes nearest. In that state, with one unpaired electron and 86% of the atoms' spin on two O, it has 5 O at 2.22 to 2.46 Å, where Te had 3 O at 1.86 to 1.89 Å, and lies 0.8 Å off the site, and one O atom has moved 1.0 Å off its site. Stiff modes rule the phonons' mean energy, so the Huang–Rhys factor is a lower bound. This isn't the light of a transition within Tb's own d or f shells, which wasn't calculated. The electron is taken from its band's edge, though by this method it first traps itself in this crystal, by 0.43 eV, which would lower the zero-phonon line by as much. In our tests in GaN, this method's emission peaks were 0.15 to 0.9 eV too low.", "The closed shell at a charge of +1 came out unstable beside a stable open one, from whose structure it wasn't started. So a lower form or spin of it may have been missed, and its energy and levels aren't settled.", "These numbers aren't settled, and are only for information. With the Fermi level at the valence-band top, the formation energy came out at 1.22 eV at a charge of +1. Counted from the valence-band top, the runs put the level (+2/−1) at 1.60 eV.", "O₂ is taken as no richer than at 1000 K and 1 bar, and all else is at 0 K. With the Fermi level near enough to the valence-band top, or less than 0.39 eV below the conduction-band bottom, its energy is below zero, so it would form until it had pushed the Fermi level back. The supercell's shape and volume were held, and the strain around this Tb reaches its images, so the formation energies may be too high or too low.", "By this method, the last hole at a charge of +3 is bound hardly more deeply, if at all, than one that traps itself in the perfect crystal, which gains 0.71 eV with its self-interaction avoided. So it may belong or pass to the host, and that charge may not be stable. Its structure at a charge of +1 isn't described here, and may differ by bonds that are broken or made. This Tb has no valence electron left to give once the defect's charge is −1, so at +3 the further holes are on the host's atoms. Only the nearest neighbours are listed, so longer bonds may be left out. In such a compound of Ta, HSE06's gap may be too wide as well as too narrow, and the levels' depths err with it. The edges' error also passes into the formation energies of charged states, and of those with a shallow or localised carrier.", "With two or more holes, this defect may have a lower structure than the search found, since two O atoms can then bond, and not every pair was tried. So the values that this is likeliest to change aren't given, and the others are for the structures that were found."]}, "run_times": {"this_property": ["Our DFT code, r²SCAN single point (52 atoms, 18 k-points): 15 s on 16 vCPUs (Intel Xeon).", "Our DFT code, HSE06 single point with band energies (52 atoms, 8 k-points, bands at 2 k-points): 2.1 min on 32 vCPUs (AMD EPYC).", "Our DFT code, r²SCAN single point with band energies (52 atoms, 24 k-points, bands at 4 k-points): 11 s on 16 vCPUs (AMD EPYC).", "Our DFT code, r²SCAN DFPT Γ-point phonons, permittivity and Born charges with their ground state (52 atoms, 18 k-points, further k-points of its own for the field's response): 2.8 min on 16 vCPUs (AMD EPYC).", "pydefect, finite-size charge corrections, 19 runs: 1 to 3 s each on 4 vCPUs (AMD EPYC), summing to 36 s.", "Our DFT code, r²SCAN single point, 5 runs (104 atoms, 1 k-point): from 34 s (charged cell) to 64 s (spin-polarised, charged cell) on 16 vCPUs (Intel Xeon), summing to 3.9 min.", "Our DFT code, r²SCAN single point (104 atoms, 1 k-point): 70 s on 4 vCPUs (Intel Xeon).", "Its runs, timed or not, include those on the perfect crystal, and any on an element, but not those behind its hull of competing phases."]}}